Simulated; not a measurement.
{"subject": "A step of wet etching: the Ge–Ge bond of GeH(GeH₃)(OH)–GeH₃, attacked in water by H₂SO₅, as an oxidant, with 3 further water molecules", "context": "The cluster is a free molecule that stands for one site of germanium, with no lattice to hold it. The etchant is met in sulfuric acid with H₂O₂. Clusters and etchants are crossed systematically, so this needn't be a workable etch, and one step's rate isn't a film's etch rate.", "cluster_smiles": "[OH][GeH:1]([GeH3])[GeH3:2]", "etchant_smiles": "[OH:3][O:4]S(O)(=O)=O", "numbered_atoms": "1 is the centre, 2 leaves it, and 3 or an atom like it attacks, and parts from 4. Protons on N, O, S and halogens are free to move, so the names are of the starting forms.", "total_charge": 0, "method": {"search": "A learned potential (OrbMol-v2), with a correction for the solvent that we fitted to DFT, searched at random for the complexes, intermediates and saddles, with protons passing directly or by way of the other molecules. It kept only paths on which the named etchant breaks the named bond, though a water may bind the centre too, and which leave the cluster's other bonds whole. So an attack by another of the molecules, on another bond or on a capping group may be faster. Most of that search ran on a quicker network that we taught to copy the potential, which then refined the lowest. All structures are closed shells, so no path by way of radicals, or of the solid's own electrons and holes, was searched.", "structures_and_vibrations": "B3LYP-D4 in PySCF, in a C-PCM continuum of water with SMD's radii (but at least 2 Å for metals), then converged the lowest candidates, followed each saddle downhill to both its ends by relaxations in short steps, and gave the vibrations, by differences of its forces. Its basis is def2-SVP on H to F, and def2-TZVP on heavier atoms without the main groups' f functions, with diffuse functions on N, chalcogens and halogens. Every structure, vibration and energy here is from DFT or beyond. ", "energies": "Final energies are single points by PySCF, in the def2-TZVPD basis with density fitting, in SMD's continuum of water at 25 °C, with SMD18's radii for Br and I and at least 2 Å for each metal. Elements past Kr have def2's scalar-relativistic core potentials, and there is no other relativity, no spin–orbit coupling and no counterpoise correction. The second continuum is C-PCM, with 1.2 times the van der Waals radii (1.32 Å for H, and at least 2.4 Å for metals) and no surface tensions. The values in a vacuum are on the same structures. There most ions with two or more negative charges don't bind their last electrons, which only the basis holds in. CCSD(T) is a composite estimate of its basis limit in a vacuum, with ωB97M-V's solvation energy added: Hartree–Fock in quadruple zeta, MP2's correlation extrapolated from triple and quadruple zeta (both by PySCF), and Psi4's DLPNO-CCSD(T) less its local MP2 in triple zeta, with its normal cut-offs, but for a tight one on pairs and looser ones on triples. The bases are jun-cc-pV(n+d)Z for H, B to F and Al to Cl, cc-pwCVnZ for the d block, and aug-cc-pwCVnZ less its highest diffuse shell for the heavier p block, with core potentials from Cu on. The d block's outer cores and the heavier p block's d shells are correlated, and other cores are frozen. On 14 small reactions of ours, the local approximation was 0.014 eV (0.6% of their mean size) from canonical CCSD(T) on average, and at most 0.04 eV (3%), and bound every complex a little too weakly.", "charges_and_bond_orders": "Charges, Wiberg's bond orders (both in intrinsic atomic orbitals) and frontier levels are ωB97M-V's in SMD. Atoms are numbered by their lines in that point's own structure, and angles are in degrees.", "free_energies": "A free energy adds to each method's energy the zero-point and thermal terms of a rigid rotor and harmonic oscillator, with Grimme's free-rotor entropy for soft modes, at 1 mol/L. Each state is the lowest arrangement that was found for it, with no symmetry number or entropy of conformers, so values are for one bond. Changes of conformer and of hydrogen bonds, the moves of protons away from an intermediate's centre or within the reactants' and products' complexes, and a metal's uptake of water are all taken to be fast.", "barriers_and_rates": "The barrier is the largest rise in free energy along the path, from the separate reactants, their complex, or any intermediate that is reached before that rise's top. B3LYP-D4, with estimated thermal terms, judges which minima off the path are so reached. But where such a minimum seemed deep enough to raise the barrier, and its way in lay within about 30 kJ/mol of that top, ωB97M-V at 25 °C settles it for all methods. Every method's barrier is along the path that is lowest by ωB97M-V, which needn't be its own lowest. Rates are Eyring's, with no tunnelling or recrossing. The continuum is that of pure water at 25 °C at every temperature, which is a rough stand-in for a hot or concentrated bath, and its own entropy is counted in the energy. Bringing molecules together costs a gas's entropy here, so a barrier from the separate reactants probably grows too fast with temperature, by roughly 15 kJ/mol in 100 K, and these rates give no reliable activation energy."}, "known_errors": "These calculations missed their check against measurements, in every method. On 31 measured rates of molecules in water, ωB97M-V's barriers are 13 kJ/mol (17%) off on average, which is over a hundredfold in rate. It orders 49 of 53 clearly different pairs of molecules' rates rightly, but its differences are about as far off as the measured ones are large. Against 19 etch rates of Si, Ge and their compounds, each taken as one site's barrier, it's 27 kJ/mol (30%) off, and orders only 16 of 21 clear pairs rightly, so it doesn't predict selectivities. Its 22 activation energies are 30 kJ/mol (51%) too low on average. No molecule tested an oxidation, fluoride's attack on Si, or any bond of Si or Ge but Si–O, and nothing tested HfO₂, ZrO₂, a low-k film or any III–V compound but AlN. For bonds of Ge, ωB97M-V rightly makes SiGe slower than Si in TMAH, but with a barrier 40 kJ/mol (46%) too high. That of Ge in H₂O₂ is 57 (83%) too high, which wrongly makes it slower than Si there, though it really etches far faster. In our oxidations by peroxides, ωB97M-V is on average 14 kJ/mol (about 12% of the barrier) above CCSD(T) at 100 highest saddles whose O–O is over 1.7 Å, by up to 49, but on average level with it at 292 shorter ones. So a barrier with a long O–O is probably too high, and its choice between two mechanisms with unlike O–O lengths is unreliable. The products' complex is the lowest oxidised form that was found, which may lie further steps beyond the last saddle. In our own tests, three new searches in place of the one, with an earlier and less thorough way of following them up, moved 102 barriers by 4 kJ/mol (6%) on average, 13 of them by over 10, and by at most 26. Converging and vibrating the structures again in a triple-zeta basis on every atom moved 21 smaller cases' barriers by 1.2 kJ/mol (1.4%) on average, and by at most 4. The forces leave out the grid's response. Adding it, on a finer grid, moved 34 structures' free energies by 0.3 kJ/mol on average (0.4% of a typical barrier), and by at most 3.", "separate_reactants": {"about": "The zero of every level is the cluster alone at 1 mol/L, and the etchant together with its waters at 1 mol/L, each in the continuum. That leaves out the coming together of HSO₅⁻ and H₃O⁺ from a dilute bath, whose free energy is +20 kJ/mol by ωB97M-V at 1 mol/L, from three waters round each.", "cluster": {"centre": "Ge2", "centre's_charge": 0.59, "centre's_neighbours": [{"atoms": "Ge2–Ge4", "group": "GeH₃, which leaves", "length_ang": 2.443, "bond_order": 0.96, "charge": 0.25}, {"atoms": "Ge2–O1", "group": "OH", "length_ang": 1.845, "bond_order": 0.73, "charge": -0.89, "hydrogen_bonds_accepted": 0, "angle_from_the_leaving_atom": 108}, {"atoms": "Ge2–Ge3", "group": "GeH₃", "length_ang": 2.444, "bond_order": 0.96, "charge": 0.25, "angle_from_the_leaving_atom": 114}, {"atoms": "Ge2–H6", "group": "H", "length_ang": 1.544, "bond_order": 0.95, "charge": -0.09, "angle_from_the_leaving_atom": 112}], "highest_filled_eV": -9.004, "lowest_empty_eV": 1.026}, "etchant_with_its_waters": {"molecules": "HSO₅⁻ + H₃O⁺ + 2 H₂O", "highest_filled_eV": -10.793}}, "mechanism": "oxidation in several steps", "lowest_path_found": [{"point": "the reactants' complex", "molecules": "HSO₅⁻ + Ge₃H₉O⁺ + 3 H₂O", "free_energy_at_25_C_kJ_per_mol": {"ωB97M-V": 5.4, "PBE0-D3(BJ)": 4.8, "r²SCAN-D4": 8.1, "LC-ωPBE-D3(BJ)": 4.3, "ωB97M-V in C-PCM": 4.4}, "energy_without_thermal_terms_by_ωB97M-V_kJ_per_mol": -47.7, "centre": "Ge2", "centre's_charge": 0.53, "centre's_neighbours": [{"atoms": "Ge2–Ge4", "group": "GeH₃, which leaves", "length_ang": 2.441, "bond_order": 0.98, "charge": 0.3}, {"atoms": "Ge2–O1", "group": "OH₂", "length_ang": 1.936, "bond_order": 0.57, "charge": -0.68, "hydrogen_bonds_accepted": 0, "angle_from_the_leaving_atom": 103}, {"atoms": "Ge2–Ge3", "group": "GeH₃", "length_ang": 2.437, "bond_order": 0.97, "charge": 0.31, "angle_from_the_leaving_atom": 119}, {"atoms": "Ge2–H15", "group": "H", "length_ang": 1.542, "bond_order": 0.95, "charge": -0.07, "angle_from_the_leaving_atom": 115}]}, {"point": "held point 1", "what": "No lower saddle was found for this part, in which Ge2–O5 forms. In its place this is the structure relaxed with Ge2–O6 held apart, from which DFT falls to this part's other end when it's let go. But that descent doesn't close the held bond, and stops with those atoms still 3.61 Å apart.", "force_left_on_that_bond_eV_per_ang": 0.09, "free_energy_at_25_C_kJ_per_mol": {"ωB97M-V": 20.8, "PBE0-D3(BJ)": 28.6, "r²SCAN-D4": 31.0, "LC-ωPBE-D3(BJ)": 22.6, "ωB97M-V in C-PCM": 23.8}, "energy_without_thermal_terms_by_ωB97M-V_kJ_per_mol": -28.2, "centre": "Ge2", "centre's_charge": 0.5, "centre's_neighbours": [{"atoms": "Ge2–Ge4", "group": "GeH₃, which leaves", "length_ang": 2.444, "bond_order": 0.97, "charge": 0.31}, {"atoms": "Ge2–O1", "group": "OH₂", "length_ang": 2.014, "bond_order": 0.48, "charge": -0.67, "hydrogen_bonds_accepted": 0, "angle_from_the_leaving_atom": 100}, {"atoms": "Ge2–Ge3", "group": "GeH₃", "length_ang": 2.44, "bond_order": 0.97, "charge": 0.32, "angle_from_the_leaving_atom": 125}, {"atoms": "Ge2–O6", "group": "O(O)(S)", "length_ang": 3.857, "bond_order": 0, "charge": -0.49, "hydrogen_bonds_accepted": 0, "angle_from_the_leaving_atom": 88}, {"atoms": "Ge2–H15", "group": "H", "length_ang": 1.538, "bond_order": 0.95, "charge": -0.06, "angle_from_the_leaving_atom": 114}]}, {"point": "intermediate 1", "what": "an adduct", "molecules": "Ge₃H₁₀SO₆ + 3 H₂O", "free_energy_at_25_C_kJ_per_mol": {"ωB97M-V": 12.8, "PBE0-D3(BJ)": 17.9, "r²SCAN-D4": 18.2, "LC-ωPBE-D3(BJ)": 15.0, "ωB97M-V in C-PCM": 21.4}, "energy_without_thermal_terms_by_ωB97M-V_kJ_per_mol": -38.1, "centre": "Ge2", "centre's_charge": 0.5, "centre's_neighbours": [{"atoms": "Ge2–Ge4", "group": "GeH₃, which leaves", "length_ang": 2.441, "bond_order": 0.97, "charge": 0.31}, {"atoms": "Ge2–O1", "group": "OH₂", "length_ang": 2.11, "bond_order": 0.39, "charge": -0.69, "hydrogen_bonds_accepted": 0, "angle_from_the_leaving_atom": 93}, {"atoms": "Ge2–Ge3", "group": "GeH₃", "length_ang": 2.442, "bond_order": 0.97, "charge": 0.3, "angle_from_the_leaving_atom": 122}, {"atoms": "Ge2–O5", "group": "OH(O)", "length_ang": 2.314, "bond_order": 0.23, "charge": -0.37, "hydrogen_bonds_accepted": 0, "angle_from_the_leaving_atom": 90}, {"atoms": "Ge2–H15", "group": "H", "length_ang": 1.533, "bond_order": 0.95, "charge": -0.06, "angle_from_the_leaving_atom": 119}]}, {"point": "saddle 1", "what": "Between the two ends of its descents, H22 moves from O5 to O12.", "unstable_mode_per_cm": "324i", "that_mode_mostly_changes": ["O5–H22", "O12–H22"], "free_energy_at_25_C_kJ_per_mol": {"ωB97M-V": 15.4, "PBE0-D3(BJ)": 16.4, "r²SCAN-D4": 13.5, "LC-ωPBE-D3(BJ)": 15.0, "ωB97M-V in C-PCM": 23.8}, "energy_without_thermal_terms_by_ωB97M-V_kJ_per_mol": -29.0, "note": "By ωB97M-V, with the thermal terms, it lies under a neighbouring minimum, and so is no barrier from that side.", "centre": "Ge2", "centre's_charge": 0.51, "centre's_neighbours": [{"atoms": "Ge2–Ge4", "group": "GeH₃, which leaves", "length_ang": 2.442, "bond_order": 0.96, "charge": 0.29}, {"atoms": "Ge2–O1", "group": "OH₂", "length_ang": 2.294, "bond_order": 0.26, "charge": -0.72, "hydrogen_bonds_accepted": 0, "angle_from_the_leaving_atom": 90}, {"atoms": "Ge2–Ge3", "group": "GeH₃", "length_ang": 2.439, "bond_order": 0.97, "charge": 0.3, "angle_from_the_leaving_atom": 121}, {"atoms": "Ge2–O5", "group": "O(O)", "length_ang": 2.075, "bond_order": 0.4, "charge": -0.42, "hydrogen_bonds_accepted": 1, "angle_from_the_leaving_atom": 91}, {"atoms": "Ge2–H15", "group": "H", "length_ang": 1.533, "bond_order": 0.95, "charge": -0.06, "angle_from_the_leaving_atom": 119}], "other_changing_bonds": [{"atoms": "O5–H22", "length_ang": 1.251, "bond_order": 0.38}, {"atoms": "O12–H22", "length_ang": 1.166, "bond_order": 0.46}]}, {"point": "intermediate 2", "what": "an adduct", "molecules": "Ge₃H₉SO₆⁻ + H₃O⁺ + 2 H₂O", "free_energy_at_25_C_kJ_per_mol": {"ωB97M-V": 18.8, "PBE0-D3(BJ)": 20.6, "r²SCAN-D4": 17.6, "LC-ωPBE-D3(BJ)": 19.0, "ωB97M-V in C-PCM": 28.6}, "energy_without_thermal_terms_by_ωB97M-V_kJ_per_mol": -29.7, "centre": "Ge2", "centre's_charge": 0.51, "centre's_neighbours": [{"atoms": "Ge2–Ge4", "group": "GeH₃, which leaves", "length_ang": 2.44, "bond_order": 0.96, "charge": 0.29}, {"atoms": "Ge2–O1", "group": "OH₂", "length_ang": 2.413, "bond_order": 0.2, "charge": -0.74, "hydrogen_bonds_accepted": 0, "angle_from_the_leaving_atom": 88}, {"atoms": "Ge2–Ge3", "group": "GeH₃", "length_ang": 2.439, "bond_order": 0.97, "charge": 0.29, "angle_from_the_leaving_atom": 120}, {"atoms": "Ge2–O5", "group": "O(O)", "length_ang": 2.006, "bond_order": 0.46, "charge": -0.46, "hydrogen_bonds_accepted": 1, "angle_from_the_leaving_atom": 92}, {"atoms": "Ge2–H15", "group": "H", "length_ang": 1.535, "bond_order": 0.95, "charge": -0.07, "angle_from_the_leaving_atom": 119}]}, {"point": "saddle 2", "what": "Between the two ends of its descents, Ge2–O10 forms, Ge4–O5 forms, Ge2–Ge4 breaks and O5–O6 breaks.", "unstable_mode_per_cm": "494i", "that_mode_mostly_changes": ["O5–O6", "Ge4–O5"], "free_energy_at_25_C_kJ_per_mol": {"ωB97M-V": 104.0, "PBE0-D3(BJ)": 88.9, "r²SCAN-D4": 58.0, "LC-ωPBE-D3(BJ)": 124.7, "ωB97M-V in C-PCM": 116.2}, "energy_without_thermal_terms_by_ωB97M-V_kJ_per_mol": 55.4, "centre": "Ge2", "centre's_charge": 0.6, "centre's_neighbours": [{"atoms": "Ge2–Ge4", "group": "GeH₃, which leaves", "length_ang": 2.557, "bond_order": 0.71, "charge": 0.34}, {"atoms": "Ge2–O1", "group": "OH₂", "length_ang": 2.313, "bond_order": 0.24, "charge": -0.73, "hydrogen_bonds_accepted": 0, "angle_from_the_leaving_atom": 88}, {"atoms": "Ge2–Ge3", "group": "GeH₃", "length_ang": 2.431, "bond_order": 0.96, "charge": 0.32, "angle_from_the_leaving_atom": 118}, {"atoms": "Ge2–O5", "group": "O(O)", "length_ang": 1.91, "bond_order": 0.6, "charge": -0.5, "hydrogen_bonds_accepted": 1, "angle_from_the_leaving_atom": 68}, {"atoms": "Ge2–O10", "group": "O(S)", "length_ang": 2.968, "bond_order": 0.05, "charge": -1.01, "hydrogen_bonds_accepted": 0, "angle_from_the_leaving_atom": 140}, {"atoms": "Ge2–H15", "group": "H", "length_ang": 1.533, "bond_order": 0.93, "charge": -0.07, "angle_from_the_leaving_atom": 116}], "other_changing_bonds": [{"atoms": "Ge4–O5", "length_ang": 2.557, "bond_order": 0.19}, {"atoms": "O5–O6", "length_ang": 1.749, "bond_order": 0.63}], "other_imaginary_modes_counted_as_real_per_cm": ["29i"]}, {"point": "the products' complex", "molecules": "Ge₂H₅SO₅⁻ + GeH₄O + H₃O⁺ + 2 H₂O", "free_energy_at_25_C_kJ_per_mol": {"ωB97M-V": -379.4, "PBE0-D3(BJ)": -366.8, "r²SCAN-D4": -366.8, "LC-ωPBE-D3(BJ)": -383.6, "ωB97M-V in C-PCM": -376.2}, "energy_without_thermal_terms_by_ωB97M-V_kJ_per_mol": -445.8, "centre": "Ge2", "centre's_charge": 1.01, "centre's_neighbours": [{"atoms": "Ge2–Ge4", "group": "GeH₃(O), which leaves", "length_ang": 4.438, "bond_order": 0, "charge": 0.82}, {"atoms": "Ge2–O1", "group": "OH", "length_ang": 1.816, "bond_order": 0.75, "charge": -0.82, "hydrogen_bonds_accepted": 1}, {"atoms": "Ge2–Ge3", "group": "GeH₃", "length_ang": 2.438, "bond_order": 0.94, "charge": 0.3}, {"atoms": "Ge2–O10", "group": "O(S)", "length_ang": 1.872, "bond_order": 0.62, "charge": -0.91, "hydrogen_bonds_accepted": 0}, {"atoms": "Ge2–H15", "group": "H", "length_ang": 1.529, "bond_order": 0.93, "charge": -0.07}]}], "barrier": {"at_25_C_kJ_per_mol": {"ωB97M-V": 104.0, "PBE0-D3(BJ)": 88.9, "r²SCAN-D4": 58.0, "LC-ωPBE-D3(BJ)": 124.7, "ωB97M-V in C-PCM": 116.2}, "range_over_the_methods_kJ_per_mol": 66.7, "that_range_as_percent_of_ωB97M-V's_barrier": 64, "by_ωB97M-V_it_runs": "from the separate reactants to saddle 2", "its_parts_by_ωB97M-V_kJ_per_mol": {"energy_in_a_vacuum": 73.9, "the_continuum": -18.5, "zero_point_energy": -1.8, "thermal_enthalpy": 4.9, "minus_T_times_entropy": 45.5}, "the_same_rise_by_the_structures'_B3LYP-D4_kJ_per_mol": 72.2}, "rates": [{"celsius": 25, "barrier_by_ωB97M-V_kJ_per_mol": 104.0, "log10_of_the_rate_per_second_with_1_mol_per_L_of_etchant_with_its_parts_together": {"ωB97M-V": -5.4, "PBE0-D3(BJ)": -2.8, "r²SCAN-D4": 2.6, "LC-ωPBE-D3(BJ)": -9.1, "ωB97M-V in C-PCM": -7.6}}, {"celsius": 80, "barrier_by_ωB97M-V_kJ_per_mol": 113.4, "log10_of_the_rate_per_second_with_1_mol_per_L_of_etchant_with_its_parts_together": {"ωB97M-V": -3.9, "PBE0-D3(BJ)": -1.7, "r²SCAN-D4": 2.9, "LC-ωPBE-D3(BJ)": -7.0, "ωB97M-V in C-PCM": -5.7}}, {"celsius": 130, "barrier_by_ωB97M-V_kJ_per_mol": 122.0, "log10_of_the_rate_per_second_with_1_mol_per_L_of_etchant_with_its_parts_together": {"ωB97M-V": -2.9, "PBE0-D3(BJ)": -0.9, "r²SCAN-D4": 3.1, "LC-ωPBE-D3(BJ)": -5.6, "ωB97M-V in C-PCM": -4.5}}], "another_path": {"mechanism": "oxidation in one step", "points": ["the reactants' complex", {"point": "saddle 3", "what": "Between the two ends of its descents, Ge2–O5 forms, Ge2–O9 forms, Ge4–O5 forms, Ge2–Ge4 breaks and O5–O6 breaks.", "unstable_mode_per_cm": "516i", "that_mode_mostly_changes": ["O5–O6", "Ge4–O5"], "free_energy_at_25_C_kJ_per_mol": {"ωB97M-V": 109.9, "PBE0-D3(BJ)": 89.9, "r²SCAN-D4": 53.0, "LC-ωPBE-D3(BJ)": 133.3, "ωB97M-V in C-PCM": 115.6}, "energy_without_thermal_terms_by_ωB97M-V_kJ_per_mol": 66.9, "centre": "Ge2", "centre's_charge": 0.59, "centre's_neighbours": [{"atoms": "Ge2–Ge4", "group": "GeH₃, which leaves", "length_ang": 2.591, "bond_order": 0.68, "charge": 0.36}, {"atoms": "Ge2–O1", "group": "OH₂", "length_ang": 2.053, "bond_order": 0.42, "charge": -0.7, "hydrogen_bonds_accepted": 0, "angle_from_the_leaving_atom": 92}, {"atoms": "Ge2–Ge3", "group": "GeH₃", "length_ang": 2.434, "bond_order": 0.96, "charge": 0.33, "angle_from_the_leaving_atom": 112}, {"atoms": "Ge2–O5", "group": "OH(O)", "length_ang": 2.082, "bond_order": 0.41, "charge": -0.41, "hydrogen_bonds_accepted": 0, "angle_from_the_leaving_atom": 66}, {"atoms": "Ge2–O9", "group": "O(S)", "length_ang": 3.166, "bond_order": 0, "charge": -1.02, "hydrogen_bonds_accepted": 0, "angle_from_the_leaving_atom": 131}, {"atoms": "Ge2–H15", "group": "H", "length_ang": 1.529, "bond_order": 0.94, "charge": -0.06, "angle_from_the_leaving_atom": 120}], "other_changing_bonds": [{"atoms": "Ge4–O5", "length_ang": 2.565, "bond_order": 0.19}, {"atoms": "O5–O6", "length_ang": 1.766, "bond_order": 0.62}]}, "the products' complex"], "barrier_at_25_C_kJ_per_mol": {"ωB97M-V": 109.9, "PBE0-D3(BJ)": 89.9, "r²SCAN-D4": 53.0, "LC-ωPBE-D3(BJ)": 133.3, "ωB97M-V in C-PCM": 115.6}}, "net_reaction": {"about": "That bond's reaction with the neutral reagent, between separate molecules in the continuum with no explicit water, each at 1 mol/L but for water, which is pure. The path's own products may differ from these, as by taking up water. Against eight measured equilibria, ωB97M-V's net reactions are 28 kJ/mol (109%) too favourable for the four in which HF replaces a borate's OH, and 6 (47%) off on average for the rest.", "smiles": "O=S(=O)(O)OO + [OH][GeH]([GeH3])[GeH3] >> O=S(=O)(O)O + [OH][GeH]([GeH3])[O][GeH3]", "free_energy_at_25_C_kJ_per_mol": {"ωB97M-V": -389.9, "PBE0-D3(BJ)": -372.7, "r²SCAN-D4": -375.3, "LC-ωPBE-D3(BJ)": -392.0, "CCSD(T)": -393.5, "ωB97M-V in C-PCM": -383.4}, "energy_without_thermal_terms_by_ωB97M-V_kJ_per_mol": -394.9}, "other_saddles_or_held_points": {"about": "These are the structures' own B3LYP-D4 energies, with no thermal terms, above the reactants' complex. None is on the paths above.", "list": [{"between": ["the products' complex", "intermediate 1"], "is_a_saddle": true, "energy_kJ_per_mol": 97.0, "changing_bonds_ang": ["O–Ge 2.13", "Ge–Ge 2.58", "Ge–O 3.11", "Ge–O 2.62", "O–O 1.76"]}]}, "starts_in_the_search": 7777, "doubts": ["Some of these results are doubtful; see the notes after them."], "series": ["Ge(GeH₃)–GeH₃, with H or OH on the centre, in which what changes is the number of OH groups on the centre", "GeH(GeH₃)(OH)–GeH₃ with each etchant"], "structures_ang": {"the separate cluster": ["O 2.057 -0.289 0.924", "Ge 0.764 0.193 -0.300", "Ge -0.419 -1.825 -1.007", "Ge -0.672 1.883 0.724", "H 1.656 -0.690 1.712", "H 1.636 0.779 -1.431", "H -1.472 -1.474 -2.078", "H 0.562 -2.861 -1.594", "H -1.140 -2.458 0.201", "H -1.389 1.284 1.951", "H 0.155 3.101 1.184", "H -1.737 2.357 -0.285"], "the reactants' complex": ["O -1.336 0.602 0.247", "Ge -0.802 0.513 2.106", "Ge -2.950 0.253 3.228", "Ge 0.451 2.586 2.412", "O 0.434 -0.027 -3.199", "O 1.547 0.876 -3.074", "S 1.693 1.412 -1.512", "O 2.032 0.256 -0.700", "O 0.388 1.981 -1.173", "O 2.748 2.380 -1.688", "O 1.495 -2.443 -3.236", "O -1.602 -1.723 -0.727", "O 1.033 -2.325 -0.548", "H -0.692 1.115 -0.327", "H 0.062 -0.763 2.109", "H -3.781 1.531 3.028", "H -2.693 0.025 4.728", "H -3.694 -0.956 2.633", "H -0.342 3.739 1.775", "H 0.595 2.824 3.926", "H 1.840 2.471 1.765", "H 0.889 -0.927 -3.248", "H 1.403 -1.418 -0.471", "H 2.439 -2.464 -3.456", "H 1.449 -2.601 -2.264", "H -1.835 -1.711 -1.668", "H -1.479 -0.330 -0.188", "H 1.374 -2.825 0.209", "H -0.666 -2.050 -0.687"], "held point 1": ["O -2.931 1.898 0.610", "Ge -1.519 0.484 0.360", "Ge -2.303 -1.044 2.093", "Ge 0.500 1.854 0.506", "O 0.072 -1.537 -0.463", "O 0.784 -2.604 0.184", "S 1.819 -2.013 1.356", "O 0.994 -1.271 2.286", "O 2.338 -3.276 1.840", "O 2.786 -1.181 0.650", "O 3.868 -1.741 -1.837", "O 1.346 -1.248 -2.717", "O -2.639 3.875 -1.009", "H -2.986 2.257 1.513", "H -1.963 0.154 -1.075", "H -3.843 -0.967 2.098", "H -1.766 -0.592 3.460", "H -1.856 -2.477 1.777", "H 1.537 1.354 -0.510", "H 0.102 3.303 0.163", "H 1.076 1.810 1.929", "H 0.575 -1.425 -1.338", "H -1.684 4.002 -1.138", "H 4.529 -1.063 -2.047", "H 3.603 -1.563 -0.907", "H 2.300 -1.426 -2.512", "H -2.835 2.695 -0.027", "H -2.988 3.675 -1.894", "H 1.085 -1.935 -3.350"], "intermediate 1": ["O -2.996 1.460 1.134", "Ge -1.150 0.491 0.810", "Ge 0.173 2.543 0.810", "Ge -1.923 -0.533 -1.268", "O 0.848 -0.665 0.658", "O 0.575 -2.069 0.498", "S 1.456 -2.951 1.619", "O 1.008 -4.274 1.240", "O 2.853 -2.662 1.324", "O 1.028 -2.485 2.921", "O 3.745 -2.364 -1.308", "O 2.165 -0.181 -1.454", "O -3.307 3.247 -0.762", "H -3.163 2.176 0.442", "H -1.314 -0.282 2.123", "H -0.142 3.324 -0.480", "H 1.675 2.222 0.870", "H -0.235 3.390 2.030", "H -2.931 0.424 -1.930", "H -0.725 -0.749 -2.206", "H -2.608 -1.880 -0.977", "H 1.383 -0.446 -0.207", "H -2.423 3.618 -0.916", "H 4.701 -2.202 -1.309", "H 3.517 -2.559 -0.373", "H 2.790 -0.953 -1.515", "H -3.061 1.891 2.004", "H -3.502 2.742 -1.569", "H 1.562 -0.271 -2.209"], "saddle 1": ["O -3.048 1.291 1.046", "Ge -0.995 0.318 0.732", "Ge -1.863 -0.594 -1.358", "Ge 0.066 2.516 0.813", "O 0.864 -0.596 0.603", "O 0.697 -2.032 0.567", "S 1.594 -2.732 1.785", "O 1.260 -4.119 1.531", "O 2.980 -2.373 1.504", "O 1.096 -2.181 3.028", "O 3.986 -1.970 -1.037", "O 2.145 -0.196 -1.406", "O -3.395 3.164 -0.858", "H -3.211 2.014 0.379", "H -1.309 -0.409 2.044", "H -2.764 -1.813 -1.084", "H -0.687 -1.019 -2.257", "H -2.687 0.488 -2.080", "H -0.459 3.285 2.040", "H 1.595 2.373 0.905", "H -0.297 3.296 -0.465", "H 1.508 -0.366 -0.444", "H -2.530 3.595 -0.953", "H 3.906 -2.764 -1.588", "H 3.689 -2.244 -0.138", "H 2.887 -0.896 -1.373", "H -3.113 1.714 1.918", "H -3.499 2.654 -1.678", "H 1.585 -0.406 -2.174"], "intermediate 2": ["O -3.107 1.289 1.036", "Ge -0.932 0.279 0.765", "Ge -1.829 -0.600 -1.326", "Ge 0.023 2.523 0.846", "O 0.881 -0.574 0.663", "O 0.708 -2.014 0.610", "S 1.629 -2.737 1.788", "O 1.279 -4.119 1.528", "O 3.012 -2.389 1.472", "O 1.178 -2.201 3.055", "O 3.907 -1.993 -1.089", "O 2.168 -0.203 -1.428", "O -3.367 3.188 -0.902", "H -3.237 2.012 0.369", "H -1.333 -0.407 2.078", "H -2.755 -1.804 -1.068", "H -0.661 -1.044 -2.228", "H -2.628 0.500 -2.049", "H -0.615 3.315 2.002", "H 1.547 2.447 1.050", "H -0.271 3.246 -0.482", "H 1.592 -0.316 -0.538", "H -2.496 3.614 -0.953", "H 3.781 -2.780 -1.643", "H 3.647 -2.266 -0.176", "H 2.900 -0.951 -1.384", "H -3.176 1.720 1.902", "H -3.424 2.666 -1.719", "H 1.577 -0.402 -2.177"], "saddle 2": ["O -0.530 2.103 1.580", "Ge -0.441 0.099 0.427", "Ge -2.858 -0.034 0.643", "Ge 0.530 1.382 -1.560", "O -0.018 -1.059 -1.032", "O -0.506 -2.736 -1.118", "S -0.342 -3.487 0.259", "O -0.968 -4.779 0.008", "O 1.110 -3.609 0.522", "O -1.008 -2.686 1.282", "O 3.502 -0.104 0.608", "O 2.405 -1.870 -0.885", "O -1.851 3.878 0.040", "H -0.987 2.801 1.035", "H 0.546 -0.303 1.530", "H -3.213 -0.384 2.097", "H -3.369 -1.120 -0.317", "H -3.478 1.325 0.271", "H -0.667 1.735 -2.457", "H 1.093 2.644 -0.871", "H 1.650 0.715 -2.369", "H 1.497 -1.445 -1.100", "H -1.408 3.919 -0.823", "H 2.772 0.306 1.103", "H 3.891 0.619 0.089", "H 2.888 -1.178 -0.294", "H 0.357 2.452 1.766", "H -2.701 3.446 -0.146", "H 2.105 -2.630 -0.288"], "the products' complex": ["O -1.791 -0.172 -0.014", "Ge -1.079 -0.346 1.648", "Ge -1.227 -2.634 2.478", "Ge 1.074 3.447 0.832", "O 1.159 2.496 -0.742", "O 2.306 0.059 -0.391", "S 1.853 -0.734 0.759", "O 1.229 -2.000 0.350", "O 2.882 -0.909 1.770", "O 0.717 0.134 1.429", "O -0.351 -0.123 -3.457", "O -0.680 -2.101 -1.607", "O -1.004 1.629 -1.682", "H -1.576 -0.951 -0.584", "H -1.576 0.884 2.409", "H -1.376 -3.575 1.277", "H -2.463 -2.716 3.390", "H 0.052 -2.931 3.273", "H 1.175 4.911 0.383", "H 2.267 2.995 1.682", "H -0.281 3.130 1.479", "H 1.632 1.637 -0.617", "H -0.725 1.004 -2.446", "H -0.400 -0.925 -2.879", "H -1.354 0.994 -0.963", "H 0.070 -2.178 -0.970", "H 0.576 -0.059 -3.735", "H -0.119 2.039 -1.298", "H -0.990 -3.003 -1.775"], "saddle 3": ["O 0.416 2.060 -0.936", "Ge 0.417 0.286 0.099", "Ge 1.159 1.193 2.233", "Ge -2.161 0.086 -0.049", "O -0.350 -1.511 0.816", "O 0.434 -2.766 1.780", "S 1.962 -2.924 1.364", "O 1.986 -3.480 0.005", "O 2.577 -1.605 1.434", "O 2.437 -3.861 2.377", "O -1.185 3.828 0.213", "O -0.333 1.711 -3.443", "O -0.529 -3.252 -1.070", "H -0.192 2.751 -0.533", "H 1.306 -0.359 -0.965", "H 2.674 1.439 2.180", "H 0.420 2.525 2.456", "H 0.790 0.195 3.337", "H -2.416 1.213 -1.070", "H -2.660 0.459 1.353", "H -2.770 -1.226 -0.552", "H -0.527 -2.159 0.029", "H 0.145 1.946 -1.897", "H -2.097 3.499 0.149", "H -0.980 3.797 1.161", "H 0.413 1.657 -4.062", "H -0.788 0.858 -3.529", "H -0.556 -2.849 -1.952", "H 0.409 -3.512 -0.927"]}, "notes_on_the_results": {"doubts": ["The structures' own method gives a barrier 32 kJ/mol lower, so ωB97M-V's own saddle may lie elsewhere."]}, "run_times": ["search by a learned potential (OrbMol-v2) plus a model of solvation (29 atoms): 960 s on 32 vCPUs (AMD EPYC).", "convergence of saddles, with the descents to their ends, by B3LYP-D4 in C-PCM water, in PySCF, 8 runs (29 atoms): 754 to 5,116 s each on 16 vCPUs (AMD EPYC, Intel Xeon).", "relaxation of the lowest candidates by B3LYP-D4 in C-PCM water, in PySCF, 6 runs (29 atoms): 81 to 1,324 s each on 16 vCPUs (AMD EPYC, Intel Xeon).", "vibrations by B3LYP-D4 in C-PCM water, in PySCF, 8 runs (29 atoms): 1,280 to 2,063 s each on 32 vCPUs (AMD EPYC, Intel Xeon).", "def2-TZVPD single points in PySCF, in four functionals in SMD water, and in ωB97M-V also in C-PCM and a vacuum, 12 runs (29 atoms): 913 to 1,772 s each on 8 vCPUs (AMD EPYC).", "search by a learned potential (OrbMol-v2) plus a model of solvation, 3 runs (12 to 17 atoms): 18 to 750 s each on 16 vCPUs (AMD EPYC).", "relaxation of the lowest candidates by B3LYP-D4 in C-PCM water, in PySCF, 4 runs (7 to 13 atoms): 51 to 292 s each on 4 vCPUs (AMD EPYC, Intel Xeon).", "vibrations by B3LYP-D4 in C-PCM water, in PySCF, 3 runs (12 to 17 atoms): 171 to 281 s each on 16 vCPUs (AMD EPYC, Intel Xeon).", "relaxation of the lowest candidates by B3LYP-D4 in C-PCM water, in PySCF (17 atoms): 199 s on 8 vCPUs (AMD EPYC).", "search by a learned potential (OrbMol-v2) plus a model of solvation, 2 runs (7 to 8 atoms): 141 to 193 s each on 4 vCPUs (AMD EPYC).", "vibrations by B3LYP-D4 in C-PCM water, in PySCF, 2 runs (7 to 8 atoms): 86 to 151 s each on 4 vCPUs (AMD EPYC).", "def2-TZVPD single points in PySCF, in four functionals in SMD water, and in ωB97M-V also in C-PCM and a vacuum, 5 runs (7 to 17 atoms): 83 to 347 s each on 4 vCPUs (AMD EPYC)."]}